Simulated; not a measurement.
{"subject": "Diffusion of one Mo adatom on Cu(100) with a quarter monolayer of Cl", "series": ["Adatoms on Cu(100) with a quarter monolayer of Cl, in which the adatom changes", "Mo adatoms on Cu(100), with a quarter monolayer of an adsorbate, in which the adsorbate changes"], "substrate": "The cell has Cu₈₀Cl₄ and one adatom, in 10.07 × 10.07 Å at 90°, and is 24.2 Å high. It was cut from the fcc crystal (a = 3.561 Å in r²SCAN+rVV10), with close-packed rows along x, and its lowest 32 atoms are held. The added element's arrangement is a chosen model, p(2×2) and begun in the fourfold hollows, and wasn't compared with others, such as mixed, clustered or misfitted ones. The clean slab was relaxed in each semilocal method, also from one random shake, which found nothing lower by over 0.02 eV. No other reconstruction was tried, whatever the real face does.", "method": {"r²SCAN+rVV10": "Plane-wave PAW in the DFT code, with a cutoff of 450 eV (the middle of a smooth one), 3 × 3 k-points centred on Γ, Gaussian smearing of 0.15 eV extrapolated to zero, and a dipole correction. Spin is collinear, with a free moment. Each site and saddle is converged to 0.03 eV/Å on DFT's own forces, and each saddle's DFT curvature along its path is negative or nearly zero, unless a doubt says otherwise. Forces had an SCF tolerance of 1e-6 eV an atom, which is looser than the default. Each energy had the default, and the program's search for lower electronic states.", "PBEsol": "Converged in the same way at its own lattice constant (+0.1%), with a cutoff of 420 eV. r²SCAN+rVV10's points didn't give its barriers, so it had a search of its own, from those paths.", "RPBE": "Converged in the same way at its own lattice constant (+3.2%), with a cutoff of 420 eV. r²SCAN+rVV10's points didn't give its barriers, so it had a search of its own, from those paths.", "search": "The learned potential PET-MAD-S v1.6.0 and then PET-OMat-S v1.0.0, corrected to this case's 97 r²SCAN+rVV10 points, proposed the structures. From 10 unlike places it found 4 sites and traced 3 paths between sites. Exchange with the surface's atoms isn't covered. Every energy here is DFT's, but which sites a saddle joins, and the stability of each point in other directions, rest on that corrected potential.", "left_out": "The energies have no zero-point or thermal part, and no spin–orbit coupling. The cell is neutral, and the surface has no defects but those named."}, "known_errors": ["No measurement on a strained, capped, alloyed or partly covered metal was compared. Against 87 measured barriers on flat faces, mostly of metals, r²SCAN+rVV10's median error is 26% (0.08 eV), more often too high than too low, which misses our mark of 20%. Between cases that share an adatom or a substrate and differ by over 0.1 eV, it has the right order in 169 of 186 pairs, with a mean error of 47% of the mean difference. The measurements have errors too, and those of different laboratories sometimes differ severalfold. On the 67 that all three have, the median errors are 25% in r²SCAN+rVV10, 26% in PBEsol and 19% in RPBE.", "Against 26 measured adsorption energies of metal atoms, nearly all on metals, r²SCAN+rVV10's median error is 26% (0.53 eV; always guessing the measured median gives 15%), and it binds too strongly in 21. That misses our mark of 10%.", "A harder search from other starts, begun on another potential, was made for 24 random cases of this sort. It changed none of 31 barriers by over 0.03 eV, and 2 more had a value in only one of the searches. Rearranged structures are only met by chance, and it met one over 0.1 eV below the usual search's lowest in 1 of those cases. In one its lowest site was 1.6 eV (20%) higher.", "In 15 random cases on flat metals, two more layers with a finer k-mesh and more vacuum changed barriers by a mean of 0.01 eV (2% of their mean size) and at most 0.03 eV, and adsorption energies by a mean of 0.04 eV (1% or less of their mean size) and at most 0.14 eV. In 1 case the larger cell gave no barrier. In one more the two cells' lowest sites were unlike structures, 2.8 eV apart.", "In 11 random cases on flat metals, a wider cell changed barriers by a mean of 0.01 eV (3% of their mean size) and at most 0.07 eV, and adsorption energies by a mean of 0.04 eV (1% of their mean size) and at most 0.11 eV. In one more the two cells' lowest sites were unlike structures, 1.1 eV apart."], "meanings": "An adsorption energy is from the clean slab and the free atom, and is negative where the atom binds. A barrier for hopping is the highest saddle on the lowest route that was found from the adatom's lowest site to a copy of it, less that site's energy. A structure counts as rearranged, and not as a site, if an atom of the slab has left its place, or if the adatom lies over 2 Å below where it would touch the slab from above (by covalent radii). The capping Cl isn't counted in that height, so a site may lie between the caps or under them. At a site the Cl may have moved to the next hollow, but not off the slab.", "doubts": ["Some of these results are doubtful; see the notes after them."], "energies_eV": {"barrier for hopping, in the easiest direction": {"r²SCAN+rVV10": 0.64, "PBEsol": 0.6, "RPBE": 1.865}, "adsorption energy": {"r²SCAN+rVV10": -3.827, "PBEsol": -4.544, "RPBE": -3.846}}, "agreement_between_methods": ["The barrier for hopping spans 1.265 eV among these 3 methods, or 122% of their mean size.", "The adsorption energy spans 0.717 eV among these 3 methods, or 18% of their mean size.", "They agree on the sign of each energy that more than one of them gives."], "rates_per_second": {"about": "At 25, 100, 250 and 400 °C, for crossing one copy of that saddle from the site that its barrier counts from, by transition-state theory with no tunnelling or recrossing. The prefactors haven't been checked against measurements, and an error of 0.1 eV in a barrier changes a rate 49-fold at 25 °C and 5.6-fold at 400 °C.", "hopping, in the easiest direction": {"prefactor": "6.2e12, 7.8e12, 1.1e13, 1.4e13 (assumed to be kT/h, so these rates may be tenfold off or more)", "r²SCAN+rVV10": "9.4e1, 1.8e4, 7.4e6, 2.3e8", "PBEsol": "4.5e2, 6.1e4, 1.8e7, 4.5e8", "RPBE": "1.9e-19, 5.0e-13, 1.2e-5, 1.5e-1", "fastest_over_slowest": "2.4e21, 1.2e17, 1.5e12, 3.0e9"}}, "routes_in_r²SCAN+rVV10": {"barrier for hopping, in the easiest direction": "Routes of this height span the whole plane. On the corrected potential one of them has 2 moves, of 2.5 and 2.6 Å, and advances by (5.0, 0.0) Å."}, "sites_and_saddles_in_r²SCAN+rVV10": {"lowest site": {"nearest_neighbours_A": "4 Cl at 2.45, 3 Cu at 2.78, 1 Cu at 2.79", "height_over_the_clean_slab's_outermost_atom_A": 0.49, "most_displaced_atom_of_the_slab": "Cl, by 1.30 Å, with its neighbours 1 Cu at 2.33, 1 Mo at 2.45 Å", "adatom's_Bader_charge_e": 1.25, "adatom's_Hirshfeld_moment_muB": 2.65, "cell's_moment_muB": 3.16, "change_in_the_work_function_eV": 0.03, "atoms_around_the_adatom_A": "Mo 0.00 0.00 0.00; Cl -1.72 -1.73 0.14; Cl 1.74 -1.72 0.13; Cl -1.73 1.72 0.13; Cl 1.73 1.74 0.12; Cu 1.27 1.27 -2.12; Cu 1.27 -1.29 -2.11; Cu -1.30 1.27 -2.11; Cu -1.30 -1.29 -2.11; Cu -0.02 -0.01 -3.84"}, "saddle of the hop": {"energy_over_the_lowest_site_eV": 0.64, "nearest_neighbours_A": "1 Cl at 2.39, 1 Cl at 2.40, 1 Cl at 2.42, 1 Cu at 2.42", "height_over_the_clean_slab's_outermost_atom_A": 0.42, "most_displaced_atom_of_the_slab": "Cl, by 2.35 Å, with its neighbours 1 Cu at 2.39, 1 Mo at 2.40 Å", "adatom's_Bader_charge_e": 1.17, "adatom's_Hirshfeld_moment_muB": 2.61, "cell's_moment_muB": 3.0, "change_in_the_work_function_eV": -0.13, "adatom's_rough_share_of_the_motion_along_the_path": 0.35, "atoms_around_the_adatom_A": "Mo 0.00 0.00 0.00; Cl -0.44 -2.33 0.32; Cl -2.33 0.46 0.34; Cl 1.71 1.70 0.16; Cu -0.43 0.40 -2.35; Cu 2.06 0.35 -2.03; Cu -0.44 -2.13 -2.02; Cu -2.93 0.40 -1.97; Cu -0.47 2.87 -2.15; Cu 2.07 -2.13 -2.10; Cu 0.84 -0.91 -3.88; Cu 2.07 2.92 -2.03"}, "other site 1": {"energy_over_the_lowest_site_eV": 0.411, "nearest_neighbours_A": "2 Cl at 2.39, 2 Cu at 2.62, 2 Cu at 2.67", "height_over_the_clean_slab's_outermost_atom_A": 0.27, "most_displaced_atom_of_the_slab": "Cl, by 1.75 Å, with its neighbours 1 Mo at 2.39, 1 Cu at 2.42 Å", "adatom's_Bader_charge_e": 0.9, "adatom's_Hirshfeld_moment_muB": 3.0, "cell's_moment_muB": 3.38, "change_in_the_work_function_eV": -0.15, "atoms_around_the_adatom_A": "Mo 0.00 0.00 0.00; Cl -1.44 -1.85 0.46; Cl 1.44 1.86 0.46; Cu -1.24 1.24 -1.95; Cu 1.24 -1.24 -1.95; Cu -1.32 -1.32 -1.90; Cu 1.32 1.32 -1.90; Cu 0.00 0.00 -3.68"}}, "in_the_other_searches": {"PBEsol": {"lowest site": {"nearest_neighbours_A": "4 Cl at 2.40, 4 Cu at 2.68", "size_of_the_adatom's_moment_muB": 1.87}, "saddle of the easiest hop": {"nearest_neighbours_A": "2 Cl at 2.33, 1 Cu at 2.53, 1 Cu at 2.54, 1 Cu at 2.60, 1 Cu at 2.62", "size_of_the_adatom's_moment_muB": 2.23}}, "RPBE": {"lowest site": {"nearest_neighbours_A": "4 Cl at 2.45, 4 Cu at 2.82", "size_of_the_adatom's_moment_muB": 2.42}, "saddle of the easiest hop": {"nearest_neighbours_A": "1 Cu at 2.62, 1 Cu at 2.65, 1 Cu at 2.68, 1 Cu at 2.69", "size_of_the_adatom's_moment_muB": 3.94}}}, "clean_surface": {"work_function_eV": {"r²SCAN+rVV10": 4.94, "PBEsol": 4.84, "RPBE": 4.92}}, "free_atom": {"moment_muB": {"r²SCAN+rVV10": 6.0, "PBEsol": 6.0, "RPBE": 6.0}}, "notes_on_the_results": {"doubts": ["r²SCAN+rVV10 converged on a lower saddle than the one given, which the search's last paths don't include, so it may have missed a lower route."]}, "run_times": ["r²SCAN+rVV10 relaxation of a bulk metal in the DFT code (1 atoms): 8 s on 8 vCPUs (AMD EPYC).", "r²SCAN+rVV10 relaxation of a clean slab (84 atoms): 425 s on 16 vCPUs (AMD EPYC).", "search for sites and paths on the learned potential PET-MAD-S v1.6.0 (85 atoms): 1,707 s on 8 vCPUs (AMD EPYC).", "r²SCAN+rVV10 single points that steer the search in the DFT code, 26 runs (85 atoms): 86 to 859 s each on 16 vCPUs (AMD EPYC, AMD EPYC 9755, Intel Xeon, Intel Xeon 6975P-C).", "search for sites and paths on the learned potential PET-OMat-S v1.0.0, corrected to the DFT points so far, 20 runs (85 atoms): 224 to 1,478 s each on 8 vCPUs (AMD EPYC, Intel Xeon).", "r²SCAN+rVV10 points that settle a minimum, and its search for lower states, in the DFT code, 2 runs (85 atoms): 271 to 751 s each on 16 vCPUs (AMD EPYC).", "r²SCAN+rVV10 points that settle a saddle, and its search for lower states, in the DFT code, 10 runs (85 atoms): 375 to 2,203 s each on 16 vCPUs (AMD EPYC, AMD EPYC 9755, Intel Xeon, Intel Xeon 6975P-C).", "r²SCAN+rVV10 single point of a clean slab, with the search for lower states, in the DFT code (84 atoms): 414 s on 16 vCPUs (AMD EPYC).", "r²SCAN+rVV10 states of a free atom in the DFT code (1 atoms): 25 s on 8 vCPUs (AMD EPYC).", "PBEsol relaxation of a bulk metal in the DFT code (1 atoms): 7 s on 8 vCPUs (AMD EPYC).", "PBEsol relaxation of a clean slab, 2 runs (84 atoms): 36 to 339 s each on 16 vCPUs (AMD EPYC).", "PBEsol single point of a clean slab, with the search for lower states, in the DFT code (84 atoms): 451 s on 16 vCPUs (AMD EPYC).", "PBEsol states of a free atom in the DFT code (1 atoms): 10 s on 8 vCPUs (AMD EPYC).", "PBEsol points that settle a minimum, and its search for lower states, in the DFT code, 2 runs (85 atoms): 381 to 456 s each on 16 vCPUs (Intel Xeon, Intel Xeon 6975P-C).", "PBEsol points that settle a saddle, and its search for lower states, in the DFT code, 6 runs (85 atoms): 500 to 1,220 s each on 16 vCPUs (AMD EPYC, AMD EPYC 9755, Intel Xeon).", "PBEsol single points that steer the search in the DFT code, 7 runs (85 atoms): 104 to 249 s each on 16 vCPUs (AMD EPYC, Intel Xeon).", "RPBE relaxation of a bulk metal in the DFT code (1 atoms): 6 s on 8 vCPUs (AMD EPYC).", "RPBE relaxation of a clean slab, 2 runs (84 atoms): 32 to 387 s each on 16 vCPUs (AMD EPYC).", "RPBE single point of a clean slab, with the search for lower states, in the DFT code (84 atoms): 427 s on 16 vCPUs (AMD EPYC).", "RPBE states of a free atom in the DFT code (1 atoms): 9 s on 8 vCPUs (AMD EPYC).", "RPBE points that settle a minimum, and its search for lower states, in the DFT code, 3 runs (85 atoms): 400 to 801 s each on 16 vCPUs (Intel Xeon).", "RPBE points that settle a saddle, and its search for lower states, in the DFT code, 7 runs (85 atoms): 498 to 1,506 s each on 16 vCPUs (AMD EPYC 9755, Intel Xeon).", "RPBE single points that steer the search in the DFT code, 10 runs (85 atoms): 101 to 252 s each on 16 vCPUs (AMD EPYC, AMD EPYC 9755, Intel Xeon, Intel Xeon 6975P-C).", "search for sites and paths on the learned potential PET-OMat-S v1.0.0, corrected to the DFT points so far (85 atoms): 429 s on 16 vCPUs (AMD EPYC)."]}